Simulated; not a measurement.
{"formula": "MnCN2", "space_group": "R-3m", "property": "surface energy and band edges", "of": {"face": "(1 1 -2 0)", "termination": "MnCN2, with MnCN2 at 1.66 Å beneath it as cut"}, "method": {"name": "r²SCAN on a slab, with HSE06 for the band edges that are marked so", "program": "dft", "known_error": "Magnets with a gap are untested, and on ten faces of other crystals ionisation energies were on average 0.8 eV too low in r²SCAN and 0.4 eV off in HSE06, and up to 1.7 and 1.1 too low."}, "notes": ["The slab was started in the crystal's magnetic order, and no other was tried at the face.", "The moments are sizes, for each element's outermost atoms, however deep those lie. Each is within a sphere whose radius is about 0.4 of its atom's shortest bond, so a change in that bond at the face changes the value by that alone.", "The cut breaks 14.6 Mn–N (2.24 Å) bonds per nm², for the two new faces together.", "The slab's atoms weren't shaken in DFT, so any distortion that orders the orbitals at the face may have been missed. In our tests with a U on six faces whose ions have a choice of orbitals, shaking lowered two surface energies, by 12 and 23%.", "The slab is bare and stoichiometric. A learned potential (PET-OMat) chose its cut and starting positions, from which r²SCAN relaxed it, with its middle held. A reconstruction may have been missed.", "The remaining notes are on the crystal's structure and ground state.", "A real form can lie above another if it is made at high pressure or temperature. DFT can also misrank two forms, as r²SCAN puts rutile above anatase, and hcp Co above bcc.", "r²SCAN can choose the wrong magnetic order, or give one to a crystal that really has none."], "caution": "The crystal's structure or ground state is in some doubt; see the notes after the results.", "structure": {"cell": {"a": 3.325, "c": 14.279}, "sites": [["Mn", "3a", 0, 0, 0], ["C", "3b", 0, 0, 0.5], ["N", "6c", 0, 0, 0.4139]], "relaxed_in": "r²SCAN", "starting_structure": "a measured one from the Crystallography Open Database", "slab": {"atoms": 88, "thickness_A": 18.3, "surface_cell": {"a": 5.76, "b": 9.71, "gamma": 101.4}}}, "values": {"surface_energy_J_per_m2": 0.57, "ionisation_energy_eV": 4.54, "electron_affinity_eV": 2.61, "ionisation_energy_hse06_eV": 5.14, "electron_affinity_hse06_eV": 1.81, "gap_at_face_eV": 1.92, "tensile_surface_stress_averaged_over_directions_N_per_m": 0.6, "outer_atoms_move_out_from_slab_middle_A": {"N": -0.03, "Mn": -0.19, "C": -0.01}, "moment_within_spheres_of_topmost_atoms_μB": {"Mn": 3.89}, "their_moment_within_spheres_in_the_crystal_μB": {"Mn": 4.19}}, "ground_state": {"method": "r²SCAN", "program": "dft", "energy_above_hull_meV_per_atom": 6, "magnetic_order": "antiferromagnetic"}, "notes_on_the_results": {"notes": ["The remaining notes are on the crystal's structure and ground state.", "The crystal lies 6 meV per atom above another structure of this formula, one from our own calculations in space group P6_3/mmc.", "Without a U, the gap in r²SCAN of a compound with moments on an open d shell can be several times too narrow."]}, "run_times": {"this_property": ["The learned potential PET-OMat, first guess at the structure, which DFT may not use (8 atoms): 15 s on 4 vCPUs (AMD EPYC).", "The learned potential PET-OMat, screening and relaxations of candidate slabs, 3 runs (at most 96 atoms): from 48 s (1 face) to 7.1 min (13 faces) on 16 vCPUs, summing to 9.3 min.", "r²SCAN relaxation in a fixed cell, 6 runs (spin-polarised, cell with vacuum): from 18 s (56 atoms, 6 k-points, 4 steps) to 38 s (64 atoms, 10 k-points, 4 steps) on 16 vCPUs (AMD EPYC), summing to 2.5 min.", "r²SCAN single point, 7 runs (spin-polarised, cell with vacuum): from 11 s (32 atoms, 14 k-points) to 53 s (88 atoms, 12 k-points) on 16 vCPUs (AMD EPYC), summing to 2.7 min.", "r²SCAN single point, 5 runs (spin-polarised): from 9 s (8 atoms, 126 k-points) to 25 s (40 atoms, 4 k-points, cell with vacuum) on 4 vCPUs (AMD EPYC), summing to 83 s.", "r²SCAN single point with band energies, 3 runs (spin-polarised, cell with vacuum): from 43 s (48 atoms, 14 k-points, bands at 23 k-points) to 96 s (88 atoms, 12 k-points, bands at 22 k-points) on 16 vCPUs (AMD EPYC), summing to 3.3 min.", "r²SCAN single point with band energies (8 atoms, 100 k-points, bands at 1 k-point, spin-polarised): 5 s on 4 vCPUs (AMD EPYC).", "HSE06 single point with band energies (8 atoms, 100 k-points, bands at 5 k-points, spin-polarised): 10 s on 16 vCPUs (AMD EPYC).", "HSE06 single point, 3 runs (spin-polarised, cell with vacuum): from 78 s (32 atoms, 8 k-points) to 3.2 min (56 atoms, 6 k-points) on 16 vCPUs (AMD EPYC), summing to 6.0 min.", "Together these used 6.5 vCPU-hours.", "These runs were for 3 cuts of its faces together."]}}